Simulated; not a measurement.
{"formula": "Cd3GeCl8", "space_group": "R-3m", "property": "refractive index and optical absorption", "method": {"name": "r²SCAN+rVV10 by independent particles, moved to HSE06's gap, without excitons, local fields, phonons or spin–orbit coupling", "program": "dft", "known_error": "In our tests on 54 crystals with direct gaps over 1.2 eV, it missed the refractive index measured below the gap by 3% on average, while Abbe numbers were about a quarter too high, and absorption near the edge was often only half the measured."}, "notes": ["Local fields would lower the index and the absorption most for light polarised perpendicular to its layers. In our tests on four layered semiconductors, that index less the one within the layers was 0.2 to 0.6 too high, so a large birefringence may be half the real one, and a small one many times too small or of the wrong sign.", "The onsets share the error of HSE06's gap. In our tests on 31 oxides and halides of Zn, Cd, Ga, In, Ge, Sn or Sb, HSE06's gap was nearly always narrower than the measured one, by 0.55 eV on average.", "Coordinates of k are in the reciprocal axes of the conventional cell.", "The remaining notes are on the crystal's structure and ground state.", "The gap of a halide in r²SCAN+rVV10 is typically 25 to 35% too narrow, by our tests."], "values": {"refractive_index_at_long_wavelengths": 1.94, "electronic_permittivity": 3.78, "refractive_index_at_589_nm": 1.99, "refractive_index_at_589_nm_by_polarisation": {"across c": 2.01, "along c": 1.95}, "birefringence_at_long_wavelengths": 0.06, "birefringence_at_589_nm": 0.065, "abbe_number": 27, "onset_of_direct_absorption_at_1_per_μm_eV": 4.64, "onset_above_band_gap_eV": 0.83, "onset_of_direct_absorption_at_10_per_μm_eV": 4.85, "direct_absorption_at_589_nm_per_μm": 0, "efficiency_of_an_ideal_solar_cell_0.5_μm_thick_by_direct_absorption_percent": 0.0}, "structure": {"cell": {"a": 7.699, "c": 17.469}, "sites": [["Cd", "9d", 0.5, 0, 0.5], ["Ge", "3b", 0, 0, 0.5], ["Cl", "6c", 0, 0, 0.2485], ["Cl", "18h", 0.1644, 0.8356, 0.0839]], "relaxed_in": "r²SCAN+rVV10", "starting_structure": "a calculated one from the Alexandria database"}, "ground_state": {"method": "r²SCAN+rVV10", "program": "dft", "energy_above_hull_meV_per_atom": 27, "magnetic_order": "none"}, "notes_on_the_results": {"notes": ["Every transition is moved up by 0.70 eV, which makes the least direct gap 4.62 eV, as in HSE06. The band gap in HSE06 is 3.81 eV, and without phonons nothing is absorbed between the two.", "The transition across r²SCAN+rVV10's least direct gap, at the zone-boundary point k = (0, 0, 1.5), is allowed: its Kane energy 2|p|²/m is 1.11 eV, as a mean over polarisations (0.00 across c and 3.3 along c).", "Some polarisation reaches 1 per μm at 4.62 eV, and at 4.78 eV all of them do, a spread of 0.16 eV. By axis, it is first reached at 4.78 eV across c and 4.62 eV along c.", "Up to 12 eV, the mean ε₂, smoothed by 0.1 eV, has 5 peaks, of which the lowest in energy and the most prominent are 3.9 at 5.6 eV, 5.8 at 7.1 eV, 3.9 at 9.6 eV and 4.6 at 11.2 eV."]}, "run_times": {"this_property": ["HSE06 single point with band energies (12 atoms, 3×3×3 k-mesh, bands at 5 k-points): 18 s on 16 vCPUs (AMD EPYC).", "r²SCAN+rVV10 single point with independent-particle optics (12 atoms, 4×4×4 k-mesh, 120 bands, k·p interpolation between the k-points): 76 s on 4 vCPUs (Intel Xeon).", "r²SCAN+rVV10 single point with independent-particle optics (12 atoms, 4×4×4 k-mesh, 1 k-point for the optics, 28 empty bands): 54 s on 4 vCPUs (Intel Xeon).", "Together these used 13 vCPU-minutes."]}}